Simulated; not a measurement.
{"formula": "Mn2VSe6", "space_group": "C2/m", "property": "plasma frequency and Fermi velocity", "method": {"name": "r²SCAN+rVV10", "program": "The DFT code and BoltzTraP2 26.3.1", "known_error": "In our tests on 28 metals, its plasma frequencies missed the measured ones by 13% in the median and were mostly too high, most of all in the magnets Fe and FeSn, at 1.7 and 2.6 times the measured."}, "notes": ["BoltzTraP2 interpolated the bands from 2269 irreducible k-points. The sums over the Fermi surface are at 300 K, without spin–orbit coupling. The plasma frequency is Drude's, unscreened. All electrons are taken to have one mean free path λ, which isn't calculated. Correlations that make electrons heavier are left out.", "These are the figures of the magnetic order that is given, and can change much with that order.", "The remaining notes are on the crystal's structure and ground state.", "Without a U, r²SCAN+rVV10 can turn an insulating sulfide or selenide with moments into a metal, as r²SCAN did GaV₄S₈ in our tests, though most such metals had no gap in HSE06 either.", "r²SCAN+rVV10 can give a metal moments that are too large, or that the real one lacks, and can choose the wrong order."], "structure": {"cell": {"a": 15.68, "b": 3.463, "c": 7.365, "beta": 105.65}, "sites": [["Mn", "4i", 0.3333, 0, 0.6673], ["V", "2a", 0, 0, 0], ["Se", "4i", 0.167, 0, 0.094], ["Se", "4i", 0.1689, 0, 0.5731], ["Se", "4i", 0.4974, 0, 0.752]], "relaxed_in": "r²SCAN+rVV10", "starting_structure": "a calculated one from the Alexandria database"}, "values": {"plasma_frequency_eV": 1.95, "rms_fermi_velocity_1e5_m_per_s": 3.07, "resistivity_times_mean_free_path_1e-16_ohm_m2": 43.1, "lowest_plasma_frequency_eV": 1.15, "highest_plasma_frequency_eV": 2.31, "resistivity_times_mean_free_path_along_best_axis_1e-16_ohm_m2": 30.4, "resistivity_times_mean_free_path_along_worst_axis_1e-16_ohm_m2": 118, "spin_polarisation_of_current_percent": 34}, "ground_state": {"method": "r²SCAN+rVV10", "program": "dft", "energy_above_hull_meV_per_atom": 17, "magnetic_order": "ferromagnetic"}, "notes_on_the_results": {"notes": ["The plasma frequency is 2.31 eV along b, 2.19 at 20° from [101] and 1.15 at 21° from [10−1], with a root mean square of 1.95.", "The resistivity times λ is 30.4 × 10⁻¹⁶ Ω m² along b, 35.3 at 18° from [101] and 118 at 23° from [10−1], with a harmonic mean of 43.1.", "The mean plasma frequency is 1.60 eV for the majority spin and 1.12 eV for the minority spin, which add in squares. In these sums the two spins have 0.28 and 0.05 states per eV and atom, with root-mean-square velocities of 2.73 and 4.52 × 10⁵ m/s. With one relaxation time, the current's spin polarisation is 34%, in favour of the majority spin."]}, "run_times": {"this_property": ["r²SCAN+rVV10 single point with band energies, 11 runs (9 atoms, 640 k-points, spin-polarised): from 33 s (bands at 128 k-points) to 69 s (bands at 567 k-points) on 16 vCPUs (AMD EPYC), summing to 9.6 min.", "BoltzTraP2, band interpolation and Boltzmann transport, 4 runs (9 atoms, 9 bands): from 3 s (128 irreducible k-points) to 24 s (2,269 irreducible k-points) on 4 vCPUs (AMD EPYC), summing to 35 s.", "Together these used 2.6 vCPU-hours."]}}